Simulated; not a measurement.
{"material": "amorphous SiO₂/largely crystalline HfO₂ with an oxide layer of 75% Gd and 25% Lu", "family": "dipole layers between amorphous silica and largely crystalline hafnia", "design": {"dopant": "Gd", "codopant": "Lu", "share": 25}, "added_cations_1e14_per_cm2": {"Gd": 5.44, "Lu": 1.81}, "method": "Learned potentials made this structure. NEP89 quenched the two films, and PET-MAD relaxed them, and then, with every mass set to 25 u, melted the middle of the stack at 5000 K, held it at 3200 K for 4.5 ps, cooled it to 1400 K in 9 ps and then to 100 K, and relaxed it. r²SCAN in VASP at 420 eV (PAW, Γ point, dipole correction) then relaxed it for up to 12 steps, towards 0.12 eV/Å. Atoms tagged 0 stayed where the potentials put them, and those tagged 2 moved as one body. A threshold shift is the vacuum step of a blank, which is the same stack with a layer of HfO₂, less this stack's. The learned potential is poor for open 4f shells, so it melted Y in place of Gd, and only the DFT relaxation tells the two apart. There Gd is trivalent, with its 4f electrons held in the core, so their levels are left out of the gap. Our DFT code has no PAW file of Eu, Gd or Yb with 4f in the core, so VASP calculated these cells. The undoped ones are our DFT code's.", "check_against_measurements": "This method missed its check: for six elements, differences between mean shifts were 0.32 V off, where 0.25 was allowed and predicting no change gives 0.44. That supports a large change's direction, and not its size. The other quantities are unchecked. Measured with Gd alone, in other stacks: about −0.35 V from a cap of unknown dose, though +0.11 V without the gate's silicon overlayer (Caraveo-Frescas et al., Applied Physics Letters, 2012). No measured shift was compared for Lu.", "limits": "There is no silicon channel, gate metal or fixed charge, and the layer was put at the interface by hand. The potentials have no explicit long-range electrostatics. PET-MAD's energies favour large dipoles more than r²SCAN's do, so it probably exaggerates differences between layers. The slab's free faces can set its gap. The melt's height is fixed by an assumed volume for each oxide, which the added thickness mostly repeats.", "note": "This is one small glass. Its step scatters from glass to glass by 0.6 to 1.2 V, depending on the layer, so only the mean of many is a prediction. A state's shares are of its weight inside VASP's PAW spheres, and another division would give other shares.", "zero_of_the_shifts": "The blank only adds HfO₂ to HfO₂, which should shift nothing, yet its vacuum step lies 0.26 ± 0.05 V from that of the stack with no layer, for an unknown cause. So the zero of these shifts is unsure by about that much, and those from the blank were mostly more negative than the measured ones.", "threshold_shift_of_all_cells_V": {"mean": -0.464, "standard_error": 0.085, "cells": 128, "mean_from_the_stack_with_no_layer": -0.2}, "r2SCAN": {"vacuum_step_hafnia_less_silica_eV": -1.343, "slab_gap_eV": 4.006, "highest_filled_state_shares": {"Si": 0.0, "O": 0.91, "Hf": 0.03, "Lu": 0.02, "Gd": 0.04}, "lowest_empty_state_shares": {"Si": 0.0, "O": 0.14, "Hf": 0.86, "Lu": 0.0, "Gd": 0.0}, "threshold_shift_V": -0.749, "largest_force_left_eV_per_angstrom": 0.173, "dopants": {"Gd": {"effective_coordination_number": 5.14, "oxygen_bond_angstrom": 2.265, "share_of_its_oxygens_on_Si": 0.5, "share_of_its_oxygens_on_Hf": 0.54}, "Lu": {"effective_coordination_number": 5.52, "oxygen_bond_angstrom": 2.195, "share_of_its_oxygens_on_Si": 0.4, "share_of_its_oxygens_on_Hf": 0.6}}, "Si_O_Si_bridges": 43, "oxygens_on_one_Si": 10, "O_O_bonds": 0}, "structure_from_the_learned_potentials": {"cell_angstrom": [10.5, 10.5, 29.0], "elements": "Si O Si Si Si O O O O Si O O Si O O O O O Si O O Si O O Si Si O Si O Si O O O O Si O O Si O Si O O O Si Si O Si Si Si O Si O O O Si O O O O O O O O Si O O O O O Si O O O Hf Hf Hf Hf Hf Hf O Hf O Hf O O O O O Hf Hf O O O O Hf O O O Hf O O O O O Hf O O O O Hf Hf Hf Hf O O O O O O O O Hf O Hf O O O Hf O O O O Hf O O O O Hf O Hf O O Hf O Lu O Lu O Gd Gd O O O O O O O Gd O Gd Gd O Gd O", "tags": "11110110001110111110001100100110001001000111100100111100011001000011011112122121111121212221122221111212121121221211221111211221112211222222122211111111111111111111", "positions_angstrom": [[2.077, 8.207, 12.343], [0.617, 8.812, 12.708], [6.75, 8.397, 11.514], [2.698, 7.928, 9.258], [8.864, 7.868, 6.284], [10.423, 3.056, 12.334], [2.175, 7.744, 10.789], [5.533, 2.681, 6.622], [7.373, 4.471, 5.982], [2.384, 2.802, 8.837], [3.062, 9.406, 12.78], [8.794, 1.018, 9.83], [4.656, 4.559, 11.74], [10.433, 10.126, 8.512], [7.62, 1.863, 15.279], [9.263, 7.713, 10.261], [7.628, 5.862, 9.362], [3.135, 1.577, 9.593], [7.995, 7.43, 9.332], [9.747, 3.645, 5.333], [7.304, 3.575, 8.426], [9.928, 2.061, 5.713], [7.483, 7.168, 12.259], [1.473, 4.497, 14.251], [4.35, 5.27, 8.741], [6.373, 3.944, 7.132], [3.415, 9.396, 9.309], [0.784, 9.171, 7.5], [3.167, 4.187, 8.622], [1.879, 5.255, 12.827], [0.602, 5.352, 11.737], [6.188, 0.344, 5.603], [8.029, 0.079, 7.448], [1.421, 7.861, 8.186], [0.176, 3.838, 10.996], [2.064, 2.247, 7.374], [4.922, 0.519, 7.955], [5.589, 1.508, 11.75], [10.311, 8.581, 6.363], [8.949, 4.845, 6.114], [3.718, 6.763, 8.821], [2.195, 6.804, 13.192], [8.909, 7.19, 14.546], [8.464, 4.578, 8.946], [4.151, 0.336, 9.341], [1.906, 10.106, 6.817], [2.13, 1.106, 6.24], [8.408, 0.613, 11.369], [5.07, 1.144, 6.455], [5.334, 5.141, 7.473], [4.582, 9.665, 13.349], [7.687, 9.703, 11.602], [5.265, 0.509, 10.511], [9.261, 4.107, 10.252], [7.746, 10.481, 5.842], [3.649, 1.097, 5.657], [9.071, 6.394, 5.609], [5.0, 5.043, 10.215], [5.002, 2.968, 11.715], [9.815, 1.931, 7.342], [0.899, 1.515, 5.242], [5.33, 5.386, 12.894], [9.45, 4.824, 7.671], [9.256, 0.728, 8.281], [8.181, 7.773, 7.769], [7.981, 8.925, 5.403], [3.022, 4.533, 11.986], [7.231, 1.726, 11.839], [8.751, 1.072, 5.125], [1.306, 2.928, 14.832], [6.606, 8.116, 9.927], [1.156, 3.229, 9.849], [10.19, 8.026, 17.46], [7.078, 9.064, 23.446], [3.878, 4.942, 19.758], [8.828, 6.48, 22.347], [5.326, 1.229, 22.344], [1.742, 2.159, 18.259], [5.326, 6.478, 22.348], [2.203, 3.901, 19.141], [6.983, 2.386, 19.69], [5.56, 3.86, 19.71], [0.066, 7.403, 19.391], [3.487, 1.22, 18.0], [1.825, 10.359, 23.815], [4.856, 2.916, 15.907], [0.081, 5.072, 21.867], [1.636, 6.323, 20.253], [0.078, 9.067, 23.446], [1.826, 6.479, 22.351], [0.074, 10.321, 21.862], [0.396, 0.513, 17.761], [3.835, 5.864, 18.004], [3.575, 10.316, 21.86], [0.077, 3.815, 23.448], [7.078, 2.342, 22.056], [1.825, 2.665, 23.872], [7.314, 2.186, 17.8], [7.123, 5.571, 19.485], [7.272, 7.512, 18.786], [6.824, 5.016, 17.609], [8.828, 7.916, 23.873], [6.631, 7.667, 16.028], [5.326, 10.357, 23.817], [7.396, 9.385, 19.579], [0.078, 7.597, 22.056], [1.757, 3.15, 16.423], [8.526, 0.925, 20.149], [8.825, 10.358, 23.821], [3.806, 10.392, 19.536], [8.828, 1.229, 22.346], [3.577, 9.065, 23.445], [10.368, 4.378, 19.85], [1.827, 7.919, 23.875], [5.383, 1.146, 20.202], [5.01, 0.727, 13.047], [7.079, 10.315, 21.861], [3.576, 7.591, 22.059], [5.31, 6.368, 20.217], [9.048, 6.232, 20.25], [1.314, 9.05, 19.314], [6.65, 3.429, 16.259], [0.076, 2.349, 22.053], [1.623, 9.026, 17.11], [10.488, 2.488, 19.23], [7.078, 7.592, 22.057], [8.824, 5.107, 23.818], [8.596, 8.281, 16.21], [9.324, 8.939, 20.009], [9.408, 9.902, 15.361], [5.327, 2.665, 23.87], [3.573, 5.064, 21.865], [0.0, 0.141, 19.736], [1.918, 0.992, 20.156], [7.074, 5.066, 21.862], [3.576, 2.342, 22.057], [5.325, 5.106, 23.82], [3.576, 3.814, 23.448], [8.828, 2.666, 23.874], [1.824, 1.231, 22.343], [5.441, 8.619, 12.448], [5.327, 7.916, 23.871], [7.077, 3.813, 23.446], [1.827, 5.108, 23.827], [0.506, 0.141, 14.005], [7.862, 9.879, 17.695], [8.877, 0.997, 16.718], [8.371, 3.872, 19.854], [6.76, 6.388, 14.206], [1.95, 5.407, 17.006], [10.317, 2.251, 14.97], [0.116, 5.505, 18.254], [2.07, 7.335, 16.296], [7.504, 4.403, 14.652], [5.391, 9.142, 19.512], [4.643, 9.618, 14.925], [1.872, 10.27, 15.624], [5.178, 7.669, 17.75], [2.238, 1.844, 14.126], [9.639, 7.228, 12.326], [8.582, 2.744, 13.583], [3.508, 9.168, 17.878], [3.792, 1.036, 15.634], [9.465, 0.732, 12.55]]}, "structure_after_r2SCAN": {"cell_angstrom": [10.5, 10.5, 29.0], "elements": "Si O Si Si Si O O O O Si O O Si O O O O O Si O O Si O O Si Si O Si O Si O O O O Si O O Si O Si O O O Si Si O Si Si Si O Si O O O Si O O O O O O O O Si O O O O O Si O O O Hf Hf Hf Hf Hf Hf O Hf O Hf O O O O O Hf Hf O O O O Hf O O O Hf O O O O O Hf O O O O Hf Hf Hf Hf O O O O O O O O Hf O Hf O O O Hf O O O O Hf O O O O Hf O Hf O O Hf O Lu O Lu O Gd Gd O O O O O O O Gd O Gd Gd O Gd O", "tags": "11110110001110111110001100100110001001000111100100111100011001000011011112122121111121212221122221111212121121221211221111211221112211222222122211111111111111111111", "positions_angstrom": [[2.196, 8.162, 12.286], [0.781, 8.864, 12.622], [6.905, 8.297, 11.492], [2.698, 7.924, 9.232], [8.864, 7.868, 6.284], [10.667, 3.054, 12.314], [2.18, 7.678, 10.744], [5.533, 2.681, 6.622], [7.373, 4.471, 5.982], [2.384, 2.802, 8.837], [3.328, 9.216, 12.654], [8.754, 1.019, 9.789], [4.681, 4.51, 11.698], [10.433, 10.126, 8.512], [7.762, 1.795, 15.024], [9.369, 7.755, 10.146], [7.698, 5.851, 9.399], [3.138, 1.579, 9.598], [8.056, 7.42, 9.313], [9.747, 3.645, 5.333], [7.304, 3.575, 8.426], [9.928, 2.061, 5.713], [7.636, 6.986, 12.069], [1.578, 4.447, 14.152], [4.35, 5.27, 8.741], [6.373, 3.944, 7.132], [3.394, 9.399, 9.299], [0.784, 9.171, 7.5], [3.167, 4.187, 8.622], [1.915, 5.199, 12.704], [0.649, 5.331, 11.604], [6.188, 0.344, 5.603], [8.029, 0.079, 7.448], [1.421, 7.861, 8.186], [0.223, 3.809, 10.941], [2.064, 2.247, 7.374], [4.922, 0.519, 7.955], [5.613, 1.443, 11.762], [10.311, 8.581, 6.363], [8.949, 4.845, 6.114], [3.718, 6.763, 8.821], [2.192, 6.74, 13.103], [9.043, 7.177, 14.344], [8.482, 4.546, 8.959], [4.144, 0.329, 9.338], [1.906, 10.106, 6.817], [2.13, 1.106, 6.24], [8.458, 0.536, 11.311], [5.07, 1.144, 6.455], [5.334, 5.141, 7.473], [4.759, 9.523, 13.37], [7.877, 9.578, 11.625], [5.243, 0.461, 10.526], [9.251, 4.013, 10.276], [7.746, 10.481, 5.842], [3.649, 1.097, 5.657], [9.071, 6.394, 5.609], [5.047, 4.985, 10.18], [5.082, 2.929, 11.762], [9.815, 1.931, 7.342], [0.899, 1.515, 5.242], [5.266, 5.407, 12.847], [9.45, 4.824, 7.671], [9.256, 0.728, 8.281], [8.181, 7.773, 7.769], [7.981, 8.925, 5.403], [3.039, 4.466, 11.854], [7.253, 1.591, 11.806], [8.751, 1.072, 5.125], [1.396, 2.821, 14.568], [6.672, 8.127, 9.906], [1.113, 3.208, 9.75], [10.369, 7.88, 17.123], [7.255, 8.788, 23.035], [4.039, 4.671, 19.36], [9.005, 6.204, 21.936], [5.502, 0.952, 21.934], [1.891, 1.929, 17.95], [5.502, 6.201, 21.937], [2.303, 3.648, 18.891], [7.159, 2.2, 19.36], [5.727, 3.633, 19.314], [0.228, 7.168, 19.024], [3.688, 1.075, 17.696], [2.001, 10.083, 23.405], [4.962, 2.947, 15.558], [0.258, 4.795, 21.457], [1.79, 6.076, 19.856], [0.254, 8.79, 23.036], [2.002, 6.202, 21.941], [0.25, 10.044, 21.452], [0.618, 0.265, 17.428], [3.98, 5.583, 17.63], [3.751, 10.04, 21.45], [0.254, 3.538, 23.038], [7.254, 2.065, 21.646], [2.001, 2.389, 23.461], [7.425, 2.062, 17.475], [7.295, 5.387, 19.12], [7.446, 7.343, 18.488], [6.954, 4.943, 17.248], [9.004, 7.639, 23.463], [6.802, 7.67, 15.829], [5.502, 10.08, 23.406], [7.556, 9.189, 19.288], [0.254, 7.321, 21.646], [2.018, 2.869, 16.113], [8.725, 0.724, 19.802], [9.001, 10.081, 23.41], [3.987, 10.209, 19.193], [9.004, 0.953, 21.935], [3.754, 8.788, 23.034], [10.543, 4.165, 19.419], [2.003, 7.642, 23.464], [5.582, 0.932, 19.84], [5.08, 0.629, 13.065], [7.255, 10.038, 21.45], [3.752, 7.314, 21.648], [5.449, 6.128, 19.818], [9.23, 5.992, 19.865], [1.444, 8.793, 18.989], [6.765, 3.333, 15.976], [0.253, 2.072, 21.643], [1.785, 8.867, 16.767], [10.53, 2.345, 18.606], [7.254, 7.315, 21.647], [9.0, 4.83, 23.407], [8.738, 8.276, 15.995], [9.47, 8.676, 19.681], [9.537, 9.893, 15.137], [5.503, 2.388, 23.46], [3.749, 4.788, 21.454], [0.142, -0.173, 19.354], [2.03, 0.772, 19.779], [7.251, 4.789, 21.452], [3.752, 2.065, 21.646], [5.501, 4.83, 23.41], [3.752, 3.537, 23.037], [9.005, 2.389, 23.463], [2.0, 0.954, 21.932], [5.725, 8.5, 12.574], [5.504, 7.64, 23.461], [7.253, 3.536, 23.035], [2.003, 4.832, 23.417], [0.588, 0.127, 13.825], [8.137, 9.811, 17.477], [9.067, 1.002, 16.484], [8.525, 3.685, 19.45], [6.852, 6.361, 14.058], [2.108, 5.217, 16.578], [10.405, 2.206, 14.839], [0.267, 5.319, 17.846], [2.295, 7.197, 15.966], [7.593, 4.358, 14.422], [5.557, 8.966, 19.183], [4.785, 9.494, 14.937], [2.029, 10.123, 15.293], [5.283, 7.474, 17.464], [2.263, 1.749, 13.769], [9.815, 7.226, 12.207], [8.685, 2.757, 13.368], [3.601, 8.987, 17.641], [3.894, 1.042, 15.347], [9.605, 0.761, 12.369]]}, "run_times": ["melt and quench of 2 cells with the learned potential PET-MAD, 64 runs (164 atoms): 1,991 to 5,593 s each on 4 vCPUs (AMD EPYC, Intel Xeon).", "r²SCAN relaxation in VASP, 128 runs (164 atoms): 2,190 to 6,919 s each on 16 vCPUs (AMD EPYC, Intel Xeon).", "a step, with no result as it stopped with an error, 8 runs: 3,705 to 4,633 s each on 16 vCPUs (AMD EPYC, Intel Xeon)."]}